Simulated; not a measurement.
{"formula": "Zr3ZnGa3", "space_group": "C2/m", "property": "plasma frequency and Fermi velocity", "method": {"name": "r²SCAN", "program": "The DFT code and BoltzTraP2 26.3.1", "known_error": "In our tests on 28 metals, its plasma frequencies missed the measured ones by 13% in the median and were mostly too high, most of all in the magnets Fe and FeSn, at 1.7 and 2.6 times the measured."}, "notes": ["BoltzTraP2 interpolated the bands from 614 irreducible k-points. The sums over the Fermi surface are at 300 K, without spin–orbit coupling. The plasma frequency is Drude's, unscreened. All electrons are taken to have one mean free path λ, which isn't calculated. Correlations that make electrons heavier are left out."], "structure": {"cell": {"a": 10.215, "b": 4.007, "c": 13.278, "beta": 109.22}, "sites": [["Zr", "4i", 0.0183, 0, 0.3738], ["Zr", "4i", 0.107, 0, 0.9219], ["Zr", "4i", 0.2398, 0, 0.2238], ["Zn", "4i", 0.2652, 0, 0.6128], ["Ga", "4i", 0.3693, 0, 0.4551], ["Ga", "4i", 0.3853, 0, 0.9263], ["Ga", "4i", 0.4805, 0, 0.7733]], "relaxed_in": "r²SCAN", "starting_structure": "a calculated one from the Alexandria database"}, "values": {"plasma_frequency_eV": 2.59, "rms_fermi_velocity_1e5_m_per_s": 3.3, "resistivity_times_mean_free_path_1e-16_ohm_m2": 26.1, "lowest_plasma_frequency_eV": 2.17, "highest_plasma_frequency_eV": 3.11, "resistivity_times_mean_free_path_along_best_axis_1e-16_ohm_m2": 18.0, "resistivity_times_mean_free_path_along_worst_axis_1e-16_ohm_m2": 35.8}, "ground_state": {"method": "r²SCAN", "program": "dft", "energy_above_hull_meV_per_atom": 12, "magnetic_order": "none"}, "notes_on_the_results": {"notes": ["The plasma frequency is 3.11 eV at 6° from c, 2.41 at 6° from the normal to the bc plane and 2.17 along b, with a root mean square of 2.59. On their own k-mesh, these sums have 0.43 states per eV and atom at the Fermi level.", "The resistivity times λ is 18.0 × 10⁻¹⁶ Ω m² at 6° from c, 31.5 at 6° from the normal to the bc plane and 35.8 along b, with a harmonic mean of 26.1."]}, "run_times": {"this_property": ["r²SCAN single point with band energies, 5 runs (14 atoms, 200 k-points): from 11 s (bands at 82 k-points) to 35 s (bands at 614 k-points) on 16 vCPUs (AMD EPYC), summing to 2.1 min.", "BoltzTraP2, band interpolation and Boltzmann transport, 3 runs (14 atoms, 8 bands): from 4 s (82 irreducible k-points) to 6 s (614 irreducible k-points) on 4 vCPUs (AMD EPYC), summing to 15 s.", "Together these used 35 vCPU-minutes."]}}